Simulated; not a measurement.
{"material": "amorphous Ti₂₉W₂₇Nb₂₄La₂₀ oxide", "family": "optical oxide films and glasses", "design": {"base": "La", "second": "W", "second_percent": 27, "third": "Nb", "third_percent": 24, "fourth": "Ti", "fourth_percent": 29}, "nominal_atomic_percent": {"La": 6.08, "Nb": 7.29, "O": 69.6, "Ti": 8.81, "W": 8.21}, "method": "One cell of this glass, which learned potentials quenched from the melt and DFT then relaxed. One cell's values scatter about the glass's. Springs kept the hot anions from pairing. So fast a quench leaves more disorder than a real glass has, and the composition may really crystallise or unmix. VASP then calculated the cells in r²SCAN+rVV10 at one k-point, without spin. A cell counts as relaxed if no force is over 0.15 eV/Å. A learned potential proposes how the ions follow a strain or a field, and directions in which it slides are pinned. That can leave one cell's modulus a fifth too high. The moduli are Voigt's averages, an upper bound. Neighbours are counted within 1.32 times the cation's usual distance to its three nearest anions, and their means are over the cations. The mean bond length averages each kind of bond's median. The formation energy is from the elements' crystals and molecules, whose runs had their own cutoff and k-meshes, with no correction. The electrons' responses are plain r²SCAN's. The spectrum is of independent electrons on a finer mesh, with the empty bands raised by HSE06's shift. Tauc's line is fitted where α is 30,000 to 200,000 per cm, and no gap is given where it ends well below the cells' lowest transitions. The index is at 633 nm, from ε∞ in a finite field, with that spectrum's dispersion.", "check_against_measurements": {"summary": "Against measurements on dense films and bulk glasses of oxides and oxynitrides, this method's mean error, and its root-mean-square error in a change, were: density 1% low and 5% (45 cases); Young's modulus 18% low and 21% (29 cases); index 1% high and 3% (34 cases); dielectric constant κ 3% low and 37% (76 cases); Tauc gap 13% low and 23% (31 cases, and 1 with no value). Over amorphous materials of all sorts, they were 1% high and 2% for 50 bond lengths, and 1% high and 13% for 53 coordination numbers. No formation energy or thermal conductivity was compared.", "properties": {"density": {"bar": "met", "least_change_taken_as_resolved": "12%"}, "Young's modulus": {"bar": "missed, with an error in a change of 21% (23% among films), against a bar of 11% and 64% for predicting no change", "least_change_taken_as_resolved": "26%"}, "refractive index": {"bar": "missed, with an error in a change of 4.1% among films, against a bar of 3.5% and 19% for predicting no change", "least_change_taken_as_resolved": "7%"}, "dielectric constant κ": {"bar": "missed, with an error in a change of 37% (45% among films), against a bar of 15% and 90% for predicting no change", "least_change_taken_as_resolved": "57%"}, "Tauc gap": {"bar": "missed, with an error in a change of 23%, against a bar of 9% and 39% for predicting no change", "least_change_taken_as_resolved": "26%"}, "mean bond length": {"bar": "missed, with an error in a change of 2.7% among films, against a bar of 2% and 22% for predicting no change", "least_change_taken_as_resolved": "4%"}, "mean coordination number": {"bar": "missed, with an error in a change of 13% (15% among films), against a bar of 10% and 69% for predicting no change", "least_change_taken_as_resolved": "17%"}}}, "atoms_in_the_cell": {"La": 6, "Nb": 8, "O": 71, "Ti": 9, "W": 8}, "density_g_per_cm3": 5.107, "youngs_modulus_gpa": 55.928, "mean_coordination": 5.613, "mean_bond_length_angstrom": 2.065, "formation_energy_ev_per_atom": -2.958, "static_dielectric_constant": 18.758, "refractive_index": 2.074, "tauc_gap_ev": 4.167, "bulk_modulus_gpa": 44.756, "shear_modulus_gpa": 21.649, "electronic_dielectric_constant": 4.095, "hse06_gap_between_levels_at_gamma_ev": 4.087, "failures": [], "structure_from_the_learned_potential": {"cubic_cell_side_angstrom": 11.525, "positions_angstrom": {"La": [[4.094, 0.859, 5.989], [9.348, 0.777, 5.159], [11.168, 5.12, 5.202], [2.115, 8.491, 0.206], [9.858, 9.051, 7.215], [5.971, 10.323, 0.291]], "Nb": [[11.486, 5.099, 1.09], [8.326, 6.934, 9.739], [1.157, 10.503, 5.935], [0.478, 8.031, 3.161], [4.651, 7.025, 9.863], [0.483, 2.077, 6.894], [2.793, 1.356, 0.237], [9.821, 9.959, 11.048]], "O": [[10.364, 7.035, 9.295], [9.55, 7.147, 5.343], [2.92, 9.932, 6.696], [11.142, 4.649, 2.778], [6.15, 5.164, 5.022], [7.45, 5.968, 2.46], [1.436, 0.853, 10.641], [11.446, 2.011, 4.929], [6.947, 4.204, 0.288], [2.59, 10.0, 9.602], [0.717, 9.268, 7.552], [1.898, 0.855, 6.826], [6.431, 6.643, 10.18], [9.708, 5.242, 0.386], [1.792, 0.032, 4.393], [2.102, 4.77, 1.266], [10.433, 0.473, 11.414], [5.48, 0.256, 7.763], [0.498, 6.915, 1.452], [0.789, 5.635, 10.662], [6.717, 3.285, 3.113], [8.97, 4.0, 4.57], [3.889, 2.624, 1.725], [4.973, 1.443, 3.882], [7.522, 2.188, 8.549], [1.658, 7.518, 9.199], [7.876, 4.382, 7.028], [9.89, 2.441, 6.994], [4.781, 10.273, 4.78], [0.418, 9.221, 4.845], [4.01, 0.035, 0.041], [4.091, 7.971, 8.245], [0.301, 2.109, 8.746], [4.06, 2.992, 7.063], [1.677, 4.568, 8.8], [1.392, 3.672, 6.498], [8.16, 1.056, 3.126], [8.949, 2.487, 0.973], [11.095, 11.358, 6.486], [11.415, 9.291, 11.512], [8.438, 4.947, 9.611], [3.066, 3.096, 10.832], [3.506, 4.62, 4.185], [4.741, 5.156, 2.042], [8.538, 10.779, 0.933], [9.882, 10.191, 9.269], [4.618, 9.023, 1.981], [0.587, 6.511, 7.112], [6.217, 10.817, 2.722], [1.754, 2.967, 3.313], [1.019, 6.593, 4.162], [4.397, 7.587, 4.329], [1.791, 9.026, 2.394], [3.983, 5.168, 9.129], [9.622, 2.743, 9.964], [6.156, 1.33, 1.075], [6.978, 8.434, 3.775], [7.188, 11.149, 9.926], [9.069, 9.832, 5.061], [4.603, 8.628, 10.799], [0.181, 3.207, 0.188], [3.415, 6.391, 11.205], [8.582, 8.361, 10.991], [1.797, 0.941, 1.785], [10.602, 4.683, 8.146], [10.716, 0.595, 2.807], [8.237, 11.223, 7.208], [8.049, 7.753, 8.19], [10.125, 8.359, 2.841], [7.085, 2.138, 5.602], [3.625, 5.841, 6.547]], "Ti": [[0.855, 1.203, 3.37], [9.113, 3.462, 8.311], [9.413, 0.794, 1.482], [11.382, 1.878, 10.553], [2.6, 4.795, 10.471], [8.767, 3.843, 11.266], [4.451, 5.898, 5.013], [3.105, 4.353, 7.503], [8.883, 8.309, 4.165]], "W": [[6.464, 4.662, 1.958], [7.13, 0.46, 8.366], [6.351, 1.1, 2.788], [0.239, 5.961, 8.766], [3.036, 3.921, 2.53], [2.447, 8.927, 8.271], [5.287, 9.049, 3.628], [7.432, 3.868, 5.392]]}}, "structure_relaxed_by_dft": {"cubic_cell_side_angstrom": 11.447, "positions_angstrom": {"La": [[4.093, 0.836, 5.962], [9.283, 0.759, 5.133], [11.051, 5.071, 5.137], [2.208, 8.489, 0.275], [9.815, 8.923, 7.134], [6.011, 10.199, 0.283]], "Nb": [[11.383, 5.119, 1.069], [8.292, 6.902, 9.703], [1.15, 10.455, 5.953], [0.444, 8.032, 3.178], [4.667, 6.937, 9.806], [0.472, 2.092, 6.851], [2.827, 1.321, 0.215], [9.792, 9.901, 10.968]], "O": [[10.297, 7.013, 9.258], [9.454, 7.073, 5.251], [2.941, 9.883, 6.664], [11.067, 4.621, 2.758], [6.079, 5.132, 4.942], [7.459, 5.927, 2.44], [1.433, 0.819, 10.577], [11.396, 1.959, 4.892], [6.85, 4.156, 0.289], [2.622, 9.916, 9.571], [0.75, 9.213, 7.531], [1.894, 0.853, 6.795], [6.426, 6.541, 10.198], [9.589, 5.233, 0.386], [1.838, 0.003, 4.382], [2.079, 4.763, 1.24], [10.349, 0.461, 11.345], [5.425, 0.215, 7.789], [0.482, 6.902, 1.455], [0.766, 5.597, 10.594], [6.644, 3.24, 3.111], [8.892, 3.875, 4.521], [3.867, 2.632, 1.66], [4.862, 1.42, 3.813], [7.444, 2.215, 8.485], [1.711, 7.415, 9.11], [7.802, 4.358, 6.951], [9.841, 2.435, 6.947], [4.749, 10.222, 4.764], [0.35, 9.197, 4.845], [4.028, 11.442, 11.447], [4.151, 7.93, 8.196], [0.335, 2.143, 8.71], [4.078, 3.021, 6.967], [1.672, 4.577, 8.707], [1.384, 3.678, 6.425], [8.086, 1.028, 3.112], [8.894, 2.484, 1.002], [11.015, 11.302, 6.512], [11.388, 9.234, 11.425], [8.382, 4.896, 9.525], [3.051, 3.065, 10.713], [3.413, 4.558, 4.204], [4.695, 5.18, 2.095], [8.494, 10.678, 0.982], [9.85, 10.085, 9.183], [4.498, 8.983, 1.918], [0.508, 6.542, 7.018], [6.146, 10.725, 2.691], [1.719, 2.914, 3.241], [1.005, 6.573, 4.134], [4.272, 7.551, 4.247], [1.774, 9.022, 2.443], [3.98, 5.138, 9.054], [9.542, 2.696, 9.903], [6.134, 1.33, 1.03], [6.864, 8.343, 3.686], [7.252, 11.104, 9.905], [8.963, 9.739, 5.023], [4.633, 8.546, 10.738], [0.182, 3.193, 0.202], [3.417, 6.339, 11.148], [8.491, 8.338, 10.952], [1.854, 0.869, 1.77], [10.532, 4.658, 8.088], [10.663, 0.522, 2.804], [8.196, 11.157, 7.164], [7.954, 7.711, 8.159], [10.022, 8.365, 2.781], [6.97, 2.067, 5.579], [3.603, 5.885, 6.5]], "Ti": [[0.892, 1.138, 3.336], [9.019, 3.457, 8.268], [9.351, 0.768, 1.508], [11.322, 1.871, 10.492], [2.573, 4.765, 10.407], [8.681, 3.798, 11.203], [4.384, 5.875, 4.941], [3.112, 4.367, 7.423], [8.771, 8.244, 4.084]], "W": [[6.416, 4.645, 1.967], [7.094, 0.467, 8.332], [6.276, 1.099, 2.752], [0.25, 5.943, 8.682], [3.001, 3.907, 2.51], [2.499, 8.855, 8.216], [5.189, 9.008, 3.568], [7.335, 3.801, 5.331]]}}, "run_times": ["melt and quench on the learned potential PET-MAD-S 1.6 (with VASP's single points, to correct its pressure), 6 runs (100 to 102 atoms): 7,732 to 8,349 s each on 4 vCPUs (AMD EPYC).", "r²SCAN+rVV10 relaxation in VASP, 6 runs (100 to 102 atoms): 1,163 to 3,963 s each on 16 vCPUs (AMD EPYC).", "r²SCAN response to a field in VASP, 4 runs (100 to 102 atoms): 2,377 to 7,745 s each on 16 vCPUs (AMD EPYC, Intel Xeon).", "r²SCAN+rVV10 force constants in VASP, 4 runs (100 to 102 atoms): 805 to 1,276 s each on 16 vCPUs (AMD EPYC, Intel Xeon).", "r²SCAN+rVV10 elastic constants in VASP, 6 runs (100 to 102 atoms): 1,255 to 8,012 s each on 16 vCPUs (AMD EPYC, Intel Xeon).", "HSE06 levels in VASP, 4 runs (100 to 102 atoms): 453 to 615 s each on 16 vCPUs (AMD EPYC).", "r²SCAN optical spectrum in VASP, 4 runs (100 to 102 atoms): 1,303 to 3,358 s each on 16 vCPUs (AMD EPYC).", "a step, with no result, 2 runs: 5,804 to 8,405 s each on 16 vCPUs (AMD EPYC, Intel Xeon)."]}